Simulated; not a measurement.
{"formula": "Ti3Mo2Pt", "space_group": "Cmmm", "property": "relaxed structure and formation energy", "method": {"name": "r²SCAN", "program": "dft", "known_error": "On alloys and other crystals with few anions or none in our tests, it missed measured formation enthalpies by 0.05 eV per atom and volumes by 1.5% on average. Its competing phases and elements may have used any of our builds. Put on one zero, their energies agreed within 0.13 meV per atom in nine of ten, but about one magnetic run in fifty ended in another state."}, "notes": ["A learned potential took the relaxation's first steps, and DFT finished it. No distortion of lower symmetry was looked for, except any that an order of spins or orbitals brings, so the crystal may be unstable against one.", "The values with spin–orbit coupling rest on a further run, with no atom moved. All the others leave it out.", "The hull is built from a list of measured and predicted phases of these elements, in the same method. Most of those were relaxed by a learned potential and then loosely by DFT, which in a few left the potential's cell as it was.", "In our tests the cohesive energies of 22 transition metals missed by 0.4 eV per atom on average, and a compound carries its elements' errors in proportion.", "The states at the Fermi level are averaged over about 0.1 eV.", "A label such as Ti1 counts that element's sites, in the structure's order.", "The formation energy is relative to ω-Ti (lower in r²SCAN than its usual form), bcc Mo and fcc Pt.", "Our list of phases has no other structure of this formula, so none was compared."], "structure": {"cell": {"a": 4.438, "b": 13.329, "c": 6.294}, "sites": [["Ti", "4k", 0, 0, 0.2468], ["Ti", "8n", 0, 0.3345, 0.2442], ["Mo", "2b", 0.5, 0, 0], ["Mo", "2c", 0.5, 0, 0.5], ["Mo", "4i", 0, 0.1683, 0], ["Pt", "4j", 0, 0.1662, 0.5]], "relaxed_in": "r²SCAN", "before_relaxation": {"source": "a calculated one from the Alexandria database", "space_group": "Cmmm", "cell": {"a": 4.461, "b": 13.376, "c": 6.313}, "sites": [["Ti", "4k", 0, 0, 0.2467], ["Ti", "8n", 0, 0.3348, 0.244], ["Mo", "2b", 0.5, 0, 0], ["Mo", "2c", 0.5, 0, 0.5], ["Mo", "4i", 0, 0.1684, 0], ["Pt", "4j", 0, 0.1657, 0.5]]}}, "values": {"formation_energy_eV_per_atom": -0.473, "energy_above_hull_meV_per_atom": 41, "cohesive_energy_eV_per_atom": 5.64, "band_gap_eV": 0.0, "states_at_fermi_level_per_eV_per_atom": 0.74, "unenhanced_sommerfeld_coefficient_mJ_per_K2_per_mol_of_atoms": 1.74, "density_g_per_cm3": 9.47, "volume_Å3_per_atom": 15.51, "magnetic_order": "none", "formation_energy_with_spin_orbit_eV_per_atom": -0.472, "band_gap_with_spin_orbit_eV": 0.0, "states_at_fermi_level_with_spin_orbit_per_eV_per_atom": 0.73, "dimensions_of_bonding": 3, "is_polar": false, "nearest_neighbours_Å": {"Ti–Mo": 2.69, "Ti–Pt": 2.73}, "neighbours": {"Ti1": "6 Mo (2 at 2.71 and 4 at 2.73 Å), 2 Pt at 2.73 Å and 6 Ti (1 at 3.11, 4 at 3.13 and 1 at 3.19 Å)", "Ti2": "5 Mo (1 at 2.69, 3 at 2.70 and 1 at 2.73 Å), 3 Pt (2 at 2.74 and 1 at 2.76 Å) and 6 Ti at 3.07 to 3.22 Å", "Mo1": "8 Ti (4 at 2.69 and 4 at 2.71 Å) and 6 Mo at 3.15 Å", "Mo2": "8 Ti at 2.73 Å, 4 Pt at 3.14 Å and 2 Mo at 3.15 Å", "Mo3": "8 Ti (6 at 2.70 and 2 at 2.73 Å), 4 Mo (2 at 3.11 and 2 at 3.15 Å) and 2 Pt at 3.15 Å", "Pt": "8 Ti (2 at 2.73, 4 at 2.74 and 2 at 2.76 Å), 4 Mo (2 at 3.14 and 2 at 3.15 Å) and 2 Pt at 3.15 Å"}, "lowest_mixture_of_other_formulas": [{"formula": "Ti2MoPt", "space_group": "Fm-3m", "share_of_atoms": 0.444, "formation_energy_eV_per_atom": -0.699, "structure_is_from": "the Materials Project"}, {"formula": "TiMo2", "space_group": "I4/mmm", "share_of_atoms": 0.333, "formation_energy_eV_per_atom": -0.147, "structure_is_from": "OQMD"}, {"formula": "Ti3Pt", "space_group": "Pm-3n", "share_of_atoms": 0.222, "formation_energy_eV_per_atom": -0.694, "structure_is_from": "the Materials Project"}], "energy_above_that_mixture_meV_per_atom": 41}, "notes_on_the_results": {"notes": ["No lower state came from starting with parallel or opposed spins."]}, "run_times": {"relaxation_and_ground_state": ["The learned potential PET-MAD, first guess at the structure, which DFT may not use (12 atoms): 13 s on 4 vCPUs (AMD EPYC).", "r²SCAN single point, 10 runs (12 atoms): from 14 s (200 k-points, light settings) to 43 s (200 k-points, spin-polarised, light settings) on 4 vCPUs (AMD EPYC), summing to 4.3 min.", "r²SCAN single point (24 atoms, 100 k-points, spin-polarised, light settings): 21 s on 16 vCPUs (AMD EPYC).", "r²SCAN relaxation, 2 runs (12 atoms): 12 s (192 k-points, 5 steps) and 19 s (480 k-points, 4 steps) on 16 vCPUs (AMD EPYC).", "r²SCAN single point with band energies (12 atoms, 270 k-points, bands at 214 k-points): 16 s on 16 vCPUs (AMD EPYC).", "r²SCAN single point with density of states (12 atoms, 135 k-points, 1,080-point k-mesh for the density of states): 10 s on 16 vCPUs (AMD EPYC).", "r²SCAN+SOC single point with density of states (12 atoms, 135 k-points, 1,080-point k-mesh for the density of states): 40 s on 16 vCPUs (AMD EPYC).", "Together these used 49 vCPU-minutes."]}}